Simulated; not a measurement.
{"formula": "Ca2NpN3", "space_group": "C2/m", "property": "relaxed structure and formation energy", "method": {"name": "r²SCAN", "program": "dft", "known_error": "On compounds of Pa to Cm in our tests, with or without rVV10, it missed over 50 measured formation enthalpies by 0.07 to 0.08 eV per atom and 147 volumes by 2.2% on average."}, "notes": ["A learned potential took the relaxation's first steps, and DFT finished it. No distortion of lower symmetry was looked for, except any that an order of spins or orbitals brings, so the crystal may be unstable against one.", "The values with spin–orbit coupling rest on a further run, with no atom moved and the spins started along c. All the others leave it out. With Pa to Cm we haven't tested the coupling's effect on the formation energy against measurement, and it can differ much between functionals and between programs.", "The hull is built from a list of measured and predicted phases of these elements, in the same method. Most of those were relaxed by a learned potential and then loosely by DFT, which in a few left the potential's cell as it was.", "In our tests the cohesive energies of Th to Cm missed by up to 1 eV per atom.", "A label such as Ca1 counts that element's sites, in the structure's order.", "The formation energy is relative to fcc Ca, α-Np and N₂ molecules.", "Our list of phases has no other structure of this formula, so none was compared.", "A partly filled 5f shell has several states in r²SCAN, and a calculation can end in one that is up to 0.1 eV per atom above the lowest, with another gap and another ranking of the magnetic orders. In our tests, r²SCAN's volumes for metals with moments on uranium, plutonium or americium ran from 6% too small to 15% too large.", "The moments on neptunium are the spins alone, without the orbital moment, which opposes the spin and is usually as large or larger. The real moments on neptunium, and their order, may be quite different, and in many such metals they vanish.", "Neptunium has no stable isotope, so this crystal is radioactive.", "r²SCAN can give a metal moments that are too large, or that the real one lacks, and can choose the wrong order."], "caution": "Some of these results are doubtful; see the notes after them.", "values": {"formation_energy_eV_per_atom": -1.465, "energy_above_hull_meV_per_atom": 0, "cohesive_energy_eV_per_atom": 5.28, "band_gap_eV": 0.0, "states_at_fermi_level_per_eV_per_atom": 0.11, "unenhanced_sommerfeld_coefficient_mJ_per_K2_per_mol_of_atoms": 0.27, "density_g_per_cm3": 6.71, "volume_Å3_per_atom": 14.81, "magnetic_order": "ferromagnetic", "kind_of_order_is_decided_in_this_method": false, "net_moment_μB_per_formula_unit": 2.0, "formation_energy_with_spin_orbit_eV_per_atom": -1.492, "band_gap_with_spin_orbit_eV": 0.0, "states_at_fermi_level_with_spin_orbit_per_eV_per_atom": 0.14, "dimensions_of_bonding": 3, "is_polar": false, "nearest_neighbours_Å": {"Np–N": 2.28, "Ca–N": 2.43}, "neighbours": {"Ca1": "6 N (2 at 2.43 and 4 at 2.64 Å) [CaN₆ octahedron, angles 82 to 98°]", "Ca2": "6 N at 2.51 Å [CaN₆ octahedron, angles 82 to 98°]", "Ca3": "6 N (2 at 2.45, 2 at 2.60 and 2 at 2.66 Å) [CaN₆ octahedron, angles 82 to 98°]", "Np": "6 N (4 at 2.28 and 2 at 2.30 Å), 9 Ca (2 at 3.46, 2 at 3.47 and 5 at 3.48 Å) and 3 Np (2 at 3.48 and 1 at 3.49 Å) [NpN₆ octahedron, angles 81 to 94°]", "N1": "2 Np at 2.30 Å and 4 Ca (1 at 2.43, 1 at 2.51 and 2 at 2.60 Å)", "N2": "2 Np at 2.28 Å and 4 Ca at 2.45 to 2.66 Å"}, "shortest_distances_of_other_pairs_Å": {"Ca–Ca": 3.43}, "lowest_mixture_of_other_formulas": [{"formula": "Ca3NpN4", "space_group": "P2/c", "share_of_atoms": 0.667, "formation_energy_eV_per_atom": -1.419, "structure_is_from": "Alexandria"}, {"formula": "CaNpN2", "space_group": "R-3m", "share_of_atoms": 0.333, "formation_energy_eV_per_atom": -1.523, "structure_is_from": "OQMD"}], "energy_above_that_mixture_meV_per_atom": -12}, "structure": {"cell": {"a": 6.027, "b": 10.442, "c": 5.998, "beta": 109.67}, "sites": [["Ca", "2a", 0, 0, 0], ["Ca", "2d", 0, 0.5, 0.5], ["Ca", "4g", 0, 0.3359, 0], ["Np", "4h", 0, 0.1669, 0.5], ["N", "4i", 0.213, 0, 0.7215], ["N", "8j", 0.2454, 0.1812, 0.284]], "relaxed_in": "r²SCAN", "before_relaxation": {"source": "a guess, made by putting other elements into another crystal's structure, and relaxing or resizing it with learned potentials", "space_group": "C2/m", "cell": {"a": 6.025, "b": 10.414, "c": 6.03, "beta": 109.64}, "sites": [["Ca", "2a", 0, 0, 0], ["Ca", "2d", 0, 0.5, 0.5], ["Ca", "4g", 0, 0.3359, 0], ["Np", "4h", 0, 0.1668, 0.5], ["N", "4i", 0.2143, 0, 0.7222], ["N", "8j", 0.2454, 0.181, 0.285]]}}, "notes_on_the_results": {"notes": ["The states at the Fermi level are averaged over about 0.1 eV. Its bands overlap so little that this average may be what gives it most of them, so they and the Sommerfeld coefficient are only rough.", "Through their 6 N, Ca1 and Ca3 each share edges with 8 Ca and 4 Np, and corners with 2 Ca (Ca–N–Ca 168 to 169°) and 4 Np. Through its 6 N, Ca2 shares edges with 6 Ca and 6 Np, and corners with 6 Ca (Ca–N–Ca 168 to 169°). Through its 6 N, Np shares edges with 9 Ca and 3 Np, and corners with 6 Ca.", "The relaxed crystal is itself among the listed phases, one built by analogy with a form of Na₂NpN₃.", "The magnetic order is undecided, since the lowest states are too close to rank with confidence.", "It has no gap, as the valence and conduction bands overlap, by at least 0.09 eV. DFT can miss strong correlation in the 5f bands of neptunium, so the real states at the Fermi level may be quite different.", "With spin–orbit coupling it has no gap, as the valence and conduction bands, of both spins together, touch. Without it there is none, as they overlap by at least 0.09 eV.", "Its bands, in r²SCAN, touch or overlap only slightly, and that functional can close a real gap."]}, "run_times": {"relaxation_and_ground_state": ["The learned potential PET-OMat, first guess at the structure, which DFT may not use (12 atoms): 9 s on 4 vCPUs (Intel Xeon).", "r²SCAN single point (12 atoms, 60 k-points, spin-polarised): 40 s on 4 vCPUs (Intel Xeon).", "r²SCAN single point, 33 runs: from 19 s (12 atoms, 294 k-points, light settings) to 4.8 min (24 atoms, 144 k-points, spin-polarised, light settings) on 16 vCPUs, summing to 58 min.", "r²SCAN single point (48 atoms, 72 k-points, spin-polarised, light settings): 4.3 min on 32 vCPUs (AMD EPYC).", "r²SCAN relaxation, 2 runs (12 atoms, spin-polarised): 91 s (240 k-points, 6 steps) and 3.2 min (5×5×5 k-mesh, 13 steps) on 16 vCPUs (AMD EPYC).", "r²SCAN single point with band energies, 5 runs (12 atoms, 640 k-points, spin-polarised): from 61 s (bands at 57 k-points) to 2.6 min (bands at 50 k-points) on 16 vCPUs, summing to 8.3 min.", "r²SCAN single point with density of states (12 atoms, 5×5×5 k-mesh, 10×10×10 k-mesh for the density of states, spin-polarised): 44 s on 16 vCPUs (AMD EPYC).", "r²SCAN+SOC single point with density of states (12 atoms, 5×5×5 k-mesh, 10×10×10 k-mesh for the density of states): 4.4 min on 16 vCPUs (Intel Xeon).", "r²SCAN+SOC single point with band energies (12 atoms, 5×5×5 k-mesh, bands at 19 k-points): 1.8 min on 16 vCPUs (AMD EPYC).", "Together these used 23 vCPU-hours."]}}